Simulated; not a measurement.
{"formula": "CdSiSb2", "space_group": "I-42d", "property": "point defect", "of": {"defect": "interstitial Si"}, "method": {"name": "r²SCAN+rVV10 supercell at one k-point, searched from several starting structures in PBEsol, corrected for its size, and set against HSE06's band edges", "program": "VASP 6.6.1, with our DFT code for the band edges and the permittivity, and pydefect 0.10.1 for the correction"}, "notes": ["Charges from +4 to −2 were calculated, in a supercell of 48 atoms whose images lie 11.6 Å apart. There, at one mean-value k-point, away from Γ, VASP relaxed 27 defect structures with PBEsol, and then, with r²SCAN+rVV10, the best at each charge that the defect held. A relaxation stops, often at its first step in the second functional, once it is predicted to gain under 4 meV more in the first or 8 meV in the second, and that gain is counted. One that runs out of steps may have up to 50 meV left. The size correction (after Kumagai and Oba) uses a static permittivity of 16.0.", "The remaining notes are on the crystal's structure and ground state.", "Without spin–orbit coupling, a narrow gap in r²SCAN+rVV10 of a compound of Sb, Te, Hg or Tl can be too wide as well as too narrow.", "With spin–orbit coupling a gap in r²SCAN+rVV10 is usually too narrow, so it needn't be nearer the real one than the gap without."], "caution": "Some of these results are doubtful; see the notes after them.", "values": {"host_band_gap_eV": 0.94, "stable_charges": [2, 0, -1, -2], "transition_levels": [{"charges": "+2/0", "above_valence_band_eV": 0.22, "below_conduction_band_eV": 0.72}, {"charges": "0/-1", "above_valence_band_eV": 0.74, "below_conduction_band_eV": 0.2}, {"charges": "-1/-2", "above_valence_band_eV": 0.74, "below_conduction_band_eV": 0.19}], "formation_energy_with_fermi_level_at_valence_band_top_eV": {"+3": 3.17, "+2": 2.33, "+1": 2.69, "0": 2.77, "-1": 3.51, "-2": 4.25}, "formation_energy_with_fermi_level_in_mid_gap_eV": 2.77, "growth_for_these_energies": {"favours_the_defect": "most", "chemical_potentials_from_elements_at_0_K_eV": {"Si": 0.0}, "in_equilibrium_with": ["the phases into which the crystal would decompose, in its place", "elemental Si"]}, "unpaired_electrons": {"+2": 0, "0": 0, "-1": 1, "-2": 0}, "capture_of_a_carrier": {"charge_before": 2, "captures": "electron", "zero_phonon_line_eV": 0.59, "relaxation_energy_eV": 0.1, "mean_phonon_energy_meV": 17, "huang_rhys_factor": 6.2, "classical_barrier_to_nonradiative_capture_eV": 0.55, "emission_peak_if_radiative_eV": 0.48, "emission_width_at_300_K_eV": 0.18}}, "structure": {"cell": {"a": 6.318, "c": 11.984}, "sites": [["Cd", "4a", 0, 0, 0], ["Si", "4b", 0, 0, 0.5], ["Sb", "8d", 0.2788, 0.25, 0.125]], "relaxed_in": "r²SCAN+rVV10", "starting_structure": "a calculated one from the Alexandria database"}, "ground_state": {"method": "r²SCAN+rVV10", "program": "our DFT code", "energy_above_hull_meV_per_atom": 79, "magnetic_order": "none"}, "notes_on_the_results": {"notes": ["Aligned by the mean electrostatic potential, HSE06's valence-band top lies 0.16 eV below r²SCAN+rVV10's, and its conduction-band bottom 0.14 eV above r²SCAN+rVV10's, whose gap is 0.64 eV with the supercell's settings. These values leave out spin–orbit coupling, which narrows the ground state's gap by 0.14 eV. Unless it is said below, a deep level stays put while those edges move, so its depth changes by that edge's shift.", "The level (+2/0) takes more than one electron at once (negative U), and there the charge +1 lies 0.13 eV higher.", "At a charge of +2, it has 2 Si at 2.79 Å, 2 Cd at 2.81 to 2.85 Å and 6 Sb at 3.00 to 3.21 Å. At a charge of 0, it has 1 Si at 2.35 Å, 1 Sb at 2.50 Å and 2 Cd at 2.73 to 3.08 Å. At a charge of −1, with one unpaired electron and 38% of the atoms' spin on one Si, it has 2 Si at 2.32 to 2.38 Å and 1 Sb at 2.52 Å, and one Si atom has moved 1.4 Å towards it. At a charge of −2, it has 2 Si at 2.35 to 2.39 Å, 1 Sb at 2.54 Å and 1 Cd at 3.12 Å, and one Si atom has moved 1.5 Å towards it.", "These energies put the crystal 79 meV per atom above its competing phases of other formulas, so it is taken as level with them, which narrows the chemical potentials' range or fixes them.", "At a charge of +2 the defect can capture an electron from the conduction-band bottom, which frees 0.59 eV. The atoms then move, by 4.3 amu^½ Å in mass-weighted distance, and give 0.10 eV to phonons, so the emission peaks at 0.48 eV. By the forces that set off that motion, the phonons' mean energy is 17 meV, and so the Huang–Rhys factor is 6.2. That makes the band 0.10 eV wide at half its height in the cold, and 0.18 eV at 300 K. The two states' parabolas cross 0.55 eV up, which is the classical barrier to capture without light. Any error in HSE06's gap passes into these energies. This capture is at the level (+2/+1), 0.35 eV above the valence-band top and 0.59 eV below the conduction-band bottom. That isn't among the levels above, since the state at a charge of +1 misses being stable by 0.13 eV where it comes nearest. In that state, with one unpaired electron and 31% of the atoms' spin on one Si, it has 2 Cd at 2.73 to 2.80 Å, 2 Si at 2.78 Å and 6 Sb at 3.03 to 3.29 Å. Stiff modes rule the phonons' mean energy, so the Huang–Rhys factor is a lower bound. In our tests in GaN, this method's emission peaks were 0.15 to 0.9 eV too low.", "At a charge of −2 at least one starting structure didn't settle, or rearranged the whole cell, and is left out. That near the valence-band top, and at so high a charge, (+2/0) may not lie in the gap at all, given the error of the correction for the cell's size. That near the conduction-band bottom, and at so high a charge, (−1/−2) may not lie in the gap at all, given the error of the correction for the cell's size.", "With the Fermi level at the valence-band top, the formation energy is 3.96 eV at a charge of +4. By these runs that charge is never stable, and in a larger cell the defect may not keep it.", "No growth is in equilibrium with so unstable a crystal. Its own atoms' chemical potentials are on average 0.08 eV higher than those that are used, and one element's may be many times that, which would shift the formation energies, but not the levels.", "At a charge of +3, where it isn't stable, the last carriers may be the band's own, which only so small a cell holds near the defect. The charge −1 is stable by only 0.01 eV, which is within this method's error, so it may not be stable at all. Each charge's spin was chosen at a k-point that splits degenerate levels, and in PBEsol unless another came close there, so a higher one may be the true one. Only its likeliest places were calculated, so a lower one may have been missed. Only the nearest neighbours are listed, so longer bonds may be left out."], "on_the_method": {"known_error": "This sort of defect wasn't checked systematically, but donors' levels deeper than 0.1 eV were 0.4 eV from measured ones on average, and anion vacancies' 0.6 eV; formation energies were 0.5 eV off for Schottky and Frenkel pairs, nearly all in halides, and a like calculation of neutral oxygen vacancies was 0.8 eV off."}}, "run_times": {"this_property": ["Our DFT code, r²SCAN single point, 2 runs (8 atoms): 6 s (36 k-points) and 9 s (200 k-points) on 4 vCPUs (AMD EPYC).", "Our DFT code, r²SCAN single point with band energies, 2 runs (8 atoms, 5×5×5 k-mesh): 9 s (bands at 3 k-points) and 19 s (bands at 61 k-points) on 4 vCPUs (AMD EPYC).", "Our DFT code, HSE06 single point with band energies (8 atoms, 75 k-points, bands at 2 k-points): 62 s on 16 vCPUs (AMD EPYC).", "Our DFT code, r²SCAN single point with band energies (8 atoms, 75 k-points, bands at 4 k-points): 15 s on 4 vCPUs (Intel Xeon).", "Our DFT code, r²SCAN DFPT Γ-point phonons, permittivity and Born charges with their ground state (8 atoms, 200 k-points, further k-points of its own for the field's response): 1.9 min on 16 vCPUs (Intel Xeon).", "pydefect, finite-size charge corrections, 29 runs: 2 to 4 s each on 4 vCPUs (AMD EPYC), summing to 72 s.", "Its runs, timed or not, include those on the perfect crystal, and any on an element, but not those behind its hull of competing phases."]}}